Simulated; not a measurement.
{"material": "amorphous Hf₆₆Ba₁₈Al₁₆ oxide", "family": "optical oxide films and glasses", "design": {"base": "Hf", "second": "Ba", "second_percent": 18, "third": "Al", "third_percent": 16, "fourth": null, "fourth_percent": 0}, "nominal_atomic_percent": {"Al": 5.84, "Ba": 6.57, "Hf": 24.09, "O": 63.5}, "method": "The learned potential PET-MAD-S 1.6 cooled 6 melts of about 101 atoms (starting temperature 4300 to 4500 K) at 95 to 99 K/ps, with its pressure corrected to DFT's, to 45% of their starting temperature, and then to 300 K in a few ps. r²SCAN+rVV10 then relaxed each glass's atoms and volume at 0 K. Springs kept the hot anions from pairing. So fast a quench leaves more disorder than a real glass has, and the composition may really crystallise or unmix. VASP then calculated the cells in r²SCAN+rVV10 at one k-point, without spin. A cell counts as relaxed if no force is over 0.15 eV/Å. A learned potential proposes how the ions follow a strain or a field, and directions in which it slides are pinned. That can leave one cell's modulus a fifth too high. The moduli are Voigt's averages, an upper bound. Neighbours are counted within 1.32 times the cation's usual distance to its three nearest anions, and their means are over the cations. The mean bond length averages each kind of bond's median. The formation energy is from the elements' crystals and molecules, whose runs had their own cutoff and k-meshes, with no correction. The electrons' responses are plain r²SCAN's. The spectrum is of independent electrons on a finer mesh, with the empty bands raised by HSE06's shift. Tauc's line is fitted where α is 30,000 to 200,000 per cm, and no gap is given where it ends well below the cells' lowest transitions. The index is at 633 nm, from ε∞ in a finite field, with that spectrum's dispersion.", "check_against_measurements": {"summary": "Against measurements on dense films and bulk glasses of oxides and oxynitrides, this method's mean error, and its root-mean-square error in a change, were: density 1% low and 5% (45 cases); Young's modulus 18% low and 21% (29 cases); index 1% high and 3% (34 cases); dielectric constant κ 3% low and 37% (76 cases); Tauc gap 13% low and 23% (31 cases, and 1 with no value). Over amorphous materials of all sorts, they were 1% high and 2% for 50 bond lengths, and 1% high and 13% for 53 coordination numbers. No formation energy or thermal conductivity was compared.", "properties": {"density": {"bar": "met", "least_change_taken_as_resolved": "12%"}, "Young's modulus": {"bar": "missed, with an error in a change of 21% (23% among films), against a bar of 11% and 64% for predicting no change", "least_change_taken_as_resolved": "26%"}, "refractive index": {"bar": "missed, with an error in a change of 4.1% among films, against a bar of 3.5% and 19% for predicting no change", "least_change_taken_as_resolved": "7%"}, "dielectric constant κ": {"bar": "missed, with an error in a change of 37% (45% among films), against a bar of 15% and 90% for predicting no change", "least_change_taken_as_resolved": "57%"}, "Tauc gap": {"bar": "missed, with an error in a change of 23%, against a bar of 9% and 39% for predicting no change", "least_change_taken_as_resolved": "26%"}, "mean bond length": {"bar": "missed, with an error in a change of 2.7% among films, against a bar of 2% and 22% for predicting no change", "least_change_taken_as_resolved": "4%"}, "mean coordination number": {"bar": "missed, with an error in a change of 13% (15% among films), against a bar of 10% and 69% for predicting no change", "least_change_taken_as_resolved": "17%"}}}, "density_g_per_cm3": {"mean": 7.701, "standard_error": 0.01, "cells": 6}, "youngs_modulus_gpa": {"mean": 112.59, "standard_error": 3.365, "cells": 6}, "refractive_index": {"mean": 1.961, "standard_error": 0.002, "cells": 4}, "static_dielectric_constant": {"mean": 15.875, "standard_error": 0.634, "cells": 4}, "tauc_gap_ev": {"mean": 5.549, "standard_error": 0.026, "cells": 4}, "mean_coordination": {"mean": 6.243, "standard_error": 0.06, "cells": 6}, "mean_bond_length_angstrom": {"mean": 2.234, "standard_error": 0.01, "cells": 6}, "formation_energy_ev_per_atom": {"mean": -3.59, "standard_error": 0.004, "cells": 6}, "reuss_lower_bound_on_youngs_modulus_gpa": 101.984, "neighbours": {"Al": {"O": {"number": 4.417, "median_distance_angstrom": 1.796}}, "Ba": {"O": {"number": 8.125, "median_distance_angstrom": 2.815}}, "Hf": {"O": {"number": 6.178, "median_distance_angstrom": 2.101}}, "O": {"Al": {"number": 0.412, "median_distance_angstrom": 1.796}, "Ba": {"number": 0.842, "median_distance_angstrom": 2.815}, "Hf": {"number": 2.337, "median_distance_angstrom": 2.101}}}, "spectrum": {"note": "Near and below the gap it includes the defect states that so fast a quench leaves.", "photon_energy_ev": [4.5, 5.0, 5.5, 6.0, 6.5, 7.0, 7.5, 8.0, 8.5], "epsilon_2": [0.0, 0.001, 0.019, 0.262, 0.975, 2.158, 3.38, 4.31, 4.584]}, "notes_on_the_results": {"remarks": ["HSE06's highest filled and lowest empty levels at Γ, which may be a defect's, lie 5.26, 4.95, 5.36, 5.27 eV apart in the cells. It puts the six levels on each side of the gap 1.08 eV further apart, on average, than r²SCAN does.", "Tauc's line is fitted to the cells' mean r²SCAN spectrum of independent electrons, raised by that much, where α is 30,000 to 200,000 cm⁻¹. α first reaches 10,000 cm⁻¹ at 5.70 eV and 100,000 cm⁻¹ at 6.40 eV.", "The cells' own indices are 1.967, 1.961, 1.958, 1.957, and those cells' mean density is 7.692 g/cm³."]}, "run_times": ["melt and quench on the learned potential PET-MAD-S 1.6 (with VASP's single points, to correct its pressure), 6 runs (99 to 104 atoms): 4,669 to 8,162 s each on 4 vCPUs (AMD EPYC, Intel Xeon).", "r²SCAN+rVV10 relaxation in VASP, 6 runs (99 to 104 atoms): 313 to 1,071 s each on 16 vCPUs (AMD EPYC, Intel Xeon).", "r²SCAN response to a field in VASP, 4 runs (99 to 101 atoms): 1,010 to 2,161 s each on 16 vCPUs (AMD EPYC, Intel Xeon).", "r²SCAN+rVV10 force constants in VASP, 4 runs (99 to 101 atoms): 549 to 1,147 s each on 16 vCPUs (AMD EPYC, Intel Xeon).", "r²SCAN+rVV10 elastic constants in VASP, 6 runs (99 to 104 atoms): 911 to 1,730 s each on 16 vCPUs (AMD EPYC, Intel Xeon).", "HSE06 levels in VASP, 4 runs (99 to 101 atoms): 273 to 371 s each on 16 vCPUs (AMD EPYC).", "r²SCAN optical spectrum in VASP, 4 runs (99 to 101 atoms): 624 to 970 s each on 16 vCPUs (AMD EPYC)."]}